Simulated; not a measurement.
{"formula": "Ta6Mo5Mn", "space_group": "Immm", "property": "magnetic ground state among collinear orders", "method": {"name": "r²SCAN", "program": "dft", "known_error": "On metals of V to Ni other than oxides and halides in our tests, it told rightly whether a magnet has a net moment or is an antiferromagnet in 82 of 96, made strong magnets' net moments 14% too large on average, and gave moments to 13 of 22 that have no magnetic order. Its competing phases and elements may have used any of our builds. Put on one zero, their energies agreed within 0.13 meV per atom in nine of ten, but about one magnetic run in fifty ended in another state."}, "notes": ["The moments are spins alone, and a site's is that within a sphere whose radius is about 0.4 of its atom's shortest bond.", "A label such as Ta2 counts that element's sites, in the structure's order.", "The values with spin–orbit coupling rest on a further run, with no atom moved and the spins started along c. All the others leave it out.", "Plain r²SCAN's moments in the antiferromagnetic metals that we tested were about right where the measured ones are large, but 1 to 2 μB too high where those are about 2 μB or less. Plain r²SCAN also gives moments, small or large, to many metals that have no magnetic order."], "structure": {"cell": {"a": 4.527, "b": 6.416, "c": 13.613}, "sites": [["Ta", "4g", 0, 0.2459, 0], ["Ta", "8l", 0, 0.252, 0.3323], ["Mo", "2b", 0, 0.5, 0.5], ["Mo", "4i", 0, 0, 0.1673], ["Mo", "4j", 0.5, 0, 0.3375], ["Mn", "2c", 0.5, 0.5, 0]], "relaxed_in": "r²SCAN", "starting_structure": "a calculated one from the Alexandria database"}, "values": {"magnetic_order": "antiferromagnetic", "kind_of_order_is_decided_in_this_method": true, "net_moment_μB_per_formula_unit": 0.0, "site_moments_μB": {"Ta2": [0.07, -0.07], "Mo1": [0.09, -0.09], "Mo3": [0.03, -0.03], "Mn": [2.95, -2.95]}, "with_spin_orbit": {"sizes_of_spin_moments_μB": {"Mn": 2.92}}, "without_it_on_the_same_k_points": {"sizes_of_spin_moments_μB": {"Mn": 2.91}}}, "ground_state": {"method": "r²SCAN", "program": "dft", "energy_above_hull_meV_per_atom": 25}, "notes_on_the_results": {"notes": ["Spins are opposed in all of the Mn–Mn pairs at 4.53 Å and in none at 6.42 Å. The spins form alternating (101) layers, 4.3 Å apart.", "This is the lowest state found from six collinear starts. With the two compared states relaxed and with the full k-points, this state lies 68 meV per Mn below parallel spins."]}}